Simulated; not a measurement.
{"formula": "PdCu2Ga8", "space_group": "C2/m", "property": "relaxed structure and formation energy", "method": {"name": "r²SCAN", "program": "dft", "known_error": "On alloys and other crystals with few anions or none in our tests, it missed measured formation enthalpies by 0.05 eV per atom and volumes by 1.5% on average. Its competing phases and elements may have used any of our builds. Put on one zero, their energies agreed within 0.13 meV per atom in nine of ten, but about one magnetic run in fifty ended in another state."}, "notes": ["The hull is built from a list of measured and predicted phases of these elements, in the same method. Most of those were relaxed by a learned potential and then loosely by DFT, which in a few left the potential's cell as it was.", "In our tests the cohesive energies of 22 transition metals missed by 0.4 eV per atom on average, and a compound carries its elements' errors in proportion.", "The states at the Fermi level are averaged over about 0.1 eV.", "A label such as Ga1 counts that element's sites, in the structure's order.", "The formation energy is relative to fcc Pd (ferromagnetic in r²SCAN, unlike the real metal; the moments lower that metal by about 10 meV per Pd atom), fcc Cu and α-Ga.", "Our list of phases has no other structure of this formula, so none was compared."], "structure": {"cell": {"a": 17.792, "b": 3.873, "c": 5.337, "beta": 104.36}, "sites": [["Pd", "2a", 0, 0, 0], ["Cu", "4i", 0.323, 0, 0.3055], ["Ga", "4i", 0.1055, 0, 0.4218], ["Ga", "4i", 0.1468, 0, 0.9629], ["Ga", "4i", 0.2779, 0, 0.7196], ["Ga", "4i", 0.4648, 0, 0.262]], "relaxed_in": "r²SCAN", "before_relaxation": {"source": "a calculated one from the Alexandria database", "space_group": "C2/m", "cell": {"a": 17.273, "b": 3.891, "c": 5.778, "beta": 106.52}, "sites": [["Pd", "2a", 0, 0, 0], ["Cu", "4i", 0.3215, 0, 0.3092], ["Ga", "4i", 0.1066, 0, 0.4138], ["Ga", "4i", 0.1537, 0, 0.968], ["Ga", "4i", 0.2806, 0, 0.708], ["Ga", "4i", 0.4658, 0, 0.2585]]}}, "values": {"formation_energy_eV_per_atom": -0.083, "energy_above_hull_meV_per_atom": 98, "cohesive_energy_eV_per_atom": 3.23, "band_gap_eV": 0.0, "states_at_fermi_level_per_eV_per_atom": 0.33, "unenhanced_sommerfeld_coefficient_mJ_per_K2_per_mol_of_atoms": 0.78, "density_g_per_cm3": 7.38, "volume_Å3_per_atom": 16.19, "magnetic_order": "none", "dimensions_of_bonding": 3, "is_polar": false, "nearest_neighbours_Å": {"Cu–Ga": 2.53, "Ga–Ga": 2.54, "Pd–Ga": 2.55}, "neighbours": {"Pd": "8 Ga (2 at 2.55, 4 at 2.56 and 2 at 2.67 Å)", "Cu": "10 Ga (8 at 2.53 to 2.62 and 2 at 3.03 to 3.21 Å)", "Ga1": "1 Pd at 2.55 Å, 2 Cu at 2.56 Å and 9 Ga at 2.73 to 3.11 Å", "Ga2": "3 Cu (2 at 2.54 and 1 at 3.21 Å), 1 Pd at 2.67 Å and 7 Ga at 2.70 to 2.94 Å", "Ga3": "4 Cu (1 at 2.53, 2 at 2.62 and 1 at 3.03 Å) and 8 Ga at 2.70 to 3.08 Å", "Ga4": "7 Ga at 2.54 to 3.11 Å, 2 Pd at 2.56 Å and 1 Cu at 2.59 Å"}, "shortest_distances_of_other_pairs_Å": {"Pd–Pd": 3.87, "Cu–Cu": 3.87}, "lowest_mixture_of_other_formulas": [{"formula": "CuGa2", "space_group": "Fm-3m", "share_of_atoms": 0.545, "formation_energy_eV_per_atom": -0.099, "structure_is_by_analogy": true}, {"formula": "Pd3Ga7", "space_group": "Im-3m", "share_of_atoms": 0.303, "formation_energy_eV_per_atom": -0.418, "structure_is_from": "the Materials Project"}, {"formula": "Ga", "share_of_atoms": 0.151}], "energy_above_that_mixture_meV_per_atom": 98}, "notes_on_the_results": {"notes": ["DFT reaches this structure both by itself and after a learned potential has taken the relaxation's first steps. No distortion of lower symmetry was looked for, except any that an order of spins or orbitals brings, so the crystal may be unstable against one.", "The CuGa₂ in the mixture lies 21 meV per atom below a measured form, which is in space group P4/mmm (COD 1524302).", "No moments survive from a start with parallel spins."]}, "run_times": {"relaxation_and_ground_state": ["The learned potential PET-MAD, first guess at the structure, which DFT may not use (11 atoms): 12 s on 4 vCPUs (Intel Xeon).", "r²SCAN single point, 3 runs (11 atoms): from 26 s (200 k-points, light settings) to 32 s (64 k-points, spin-polarised) on 4 vCPUs (Intel Xeon), summing to 87 s.", "r²SCAN single point, 2 runs (11 atoms): 12 s (200 k-points, spin-polarised, light settings) and 19 s (560 k-points) on 16 vCPUs (Intel Xeon).", "r²SCAN relaxation, 6 runs (11 atoms): from 12 s (100 k-points, 6 steps) to 89 s (560 k-points, 10 steps) on 16 vCPUs (Intel Xeon), summing to 4.5 min.", "r²SCAN single point with band energies (11 atoms, 280 k-points, bands at 339 k-points): 31 s on 16 vCPUs (Intel Xeon).", "Together these used 95 vCPU-minutes."]}}